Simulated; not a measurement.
{"formula": "SrDy2O4", "space_group": "Pnma", "property": "lattice thermal conductivity", "of": {"temperature_K": 600}, "method": {"name": "the phonons' Boltzmann equation with three-phonon, four-phonon and isotope scattering, and wave-like tunnelling between branches, on forces from r²SCAN", "program": "Our DFT code, phono3py 4.13 and FourPhonon 1.3, with our own scripts for the force constants", "known_error": "In our test of r²SCAN near 300 K on 7 crystals with such strongly damped phonons, it was typically a factor of 1.4 from the measured value, and mostly too low."}, "notes": ["The crystal is taken as perfectly ordered, and any mixing of its elements on one kind of site, as in a solid solution, would usually lower the conductivity, and greatly if their masses differ widely.", "The conductivity is a mean over directions, for the perfect lattice as it is at 0 K, whether or not that survives to this temperature.", "The force constants were fitted to the forces in 50 randomly displaced supercells, with Born charges found by perturbation theory in our DFT code with r²SCAN.", "The strongest bonds set the cubic forces' share, which says little of a loosely held atom.", "The carriers' medians are weighted by the heat that each mode carries, and that of the free path needn't be the product of the other two. These medians follow whichever modes still carry the heat, so more scattering can raise them.", "The carriers' speed along a direction is only its part that way, and the figures that name no direction are of the mean.", "Branches are counted from the lowest at each wavevector.", "The phonons' mesh has 195 wavevectors, and a listed mode's share of the heat is that of all its equivalent wavevectors together. The modes nearest Γ also stand for the longer waves that the mesh misses, so their shares, and those of the lowest frequencies, depend on the mesh. The four-phonon rates are sampled at random, so the lifetime and share of a mode that is scattered mostly that way can be far off.", "Tunnelling between branches is in the conductivity, and is left out of the shares of the heat and of the medians.", "The 4f levels of Dy, which scatter phonons and hold heat in a real crystal, are left out.", "An element's sites are numbered in the order in which the structure lists them.", "Wavevectors q are in the reciprocal axes of the conventional cell.", "Our tests of these vibrations against measurement had no crystal with a partly filled 4f shell in the core.", "The remaining notes are on the crystal's structure and ground state.", "Dy is calculated as trivalent, with its 4f electrons held in the core, so their moment and levels are left out. Its PAW file is pslibrary's, regenerated with an added f projector that was set by agreement with VASP.", "The gap in r²SCAN is usually too narrow, but the 4f levels that are left out, above all Pr's and Tb's, can really lie inside a wide gap, and make the real one narrower still."], "caution": "Some of these results are doubtful; see the notes after them.", "values": {"conductivity_W_per_m_K": 2.3, "conductivity_by_axis_W_per_m_K": {"a": 1.7, "b": 3.6, "c": 1.7}, "isotopically_pure_conductivity_W_per_m_K": 2.3, "conductivity_in_100_nm_grains_W_per_m_K": 2.0, "conductivity_by_axis_within_one_100_nm_grain_W_per_m_K": {"a": 1.5, "b": 3.1, "c": 1.4}, "frequency_below_which_heat_is_carried_in_100_nm_grains_cm-1": {"50%": 70, "90%": 162}, "percent_of_heat_by_the_lowest_three_branches_in_100_nm_grains": 44, "lattice_thermal_diffusivity_mm2_per_s": 0.86, "isochoric_heat_capacity_MJ_per_m3_K": 2.71, "heat_carriers": {"median_free_path_nm": 12, "median_speed_km_per_s": 2.6, "median_lifetime_ps": 3.8, "percent_of_heat_capacity_that_carries_half_the_heat": 0.78}, "heat_carriers_along_the_best_direction": {"median_speed_km_per_s": 2.0, "median_lifetime_ps": 2.4, "percent_of_heat_capacity_that_carries_half_the_heat": 1.2}, "heat_carriers_along_the_worst_direction": {"median_speed_km_per_s": 2.1, "median_lifetime_ps": 7.0, "percent_of_heat_capacity_that_carries_half_the_heat": 0.2}, "frequency_below_which_heat_is_carried_cm-1": {"50%": 59, "90%": 150}, "percent_of_heat_by_frequency_cm-1": {"0 to 25": 8, "25 to 50": 34, "50 to 75": 19, "75 to 100": 11, "100 to 125": 11, "125 to 150": 7, "150 to 175": 3, "175 to 200": 2, "200 to 225": 1, "over 225": 5}, "percent_of_heat_by_branch": {"1": 18, "2": 21, "3": 14, "4": 2, "5": 5, "6": 2, "7 to 84": 38}, "modes_that_carry_the_most_heat": [{"branch": 3, "at": "q = (0, 1/13, 0)", "equivalent_wavevectors": 2, "frequency_cm-1": 45, "speed_km_per_s": 5.8, "lifetime_ps": 20, "percent_of_heat": 6.7}, {"branch": 2, "at": "q = (1/5, 1/13, 1/3)", "equivalent_wavevectors": 8, "frequency_cm-1": 42, "speed_km_per_s": 2.9, "lifetime_ps": 12, "percent_of_heat": 3.5}, {"branch": 3, "at": "q = (1/5, 1/13, 0)", "equivalent_wavevectors": 4, "frequency_cm-1": 53, "speed_km_per_s": 5.3, "lifetime_ps": 7.2, "percent_of_heat": 3.4}, {"branch": 2, "at": "q = (0, 1/13, 1/3)", "equivalent_wavevectors": 4, "frequency_cm-1": 38, "speed_km_per_s": 2.9, "lifetime_ps": 16, "percent_of_heat": 2.7}, {"branch": 1, "at": "q = (0, 0, 1/3)", "equivalent_wavevectors": 2, "frequency_cm-1": 26, "speed_km_per_s": 2.7, "lifetime_ps": 23, "percent_of_heat": 2.3}, {"branch": 2, "at": "q = (1/5, 0, 0)", "equivalent_wavevectors": 2, "frequency_cm-1": 19, "speed_km_per_s": 2.8, "lifetime_ps": 32, "percent_of_heat": 2.1}, {"branch": 1, "at": "q = (1/5, 0, 0)", "equivalent_wavevectors": 2, "frequency_cm-1": 18, "speed_km_per_s": 2.7, "lifetime_ps": 32, "percent_of_heat": 2.0}, {"branch": 2, "at": "q = (1/5, 1/13, 0)", "equivalent_wavevectors": 4, "frequency_cm-1": 29, "speed_km_per_s": 2.8, "lifetime_ps": 14, "percent_of_heat": 1.8}], "heat_capacity_weighted_anharmonic_linewidth_percent_of_frequency": 6.1, "cubic_forces_at_classical_thermal_displacements_percent_of_harmonic": 22, "four_phonon_percent_of_heat_carrying_phonons_scattering": 16, "tunnelling_percent_of_conductivity": 24}, "structure": {"cell": {"a": 10.054, "b": 3.409, "c": 11.91}, "sites": [["Sr", "4c", 0.2479, 0.25, 0.1496], ["Dy", "4c", 0.0765, 0.25, 0.8892], ["Dy", "4c", 0.0782, 0.25, 0.3883], ["O", "4c", 0.0739, 0.25, 0.5778], ["O", "4c", 0.2879, 0.25, 0.8247], ["O", "4c", 0.3738, 0.25, 0.5195], ["O", "4c", 0.4861, 0.25, 0.2836]], "relaxed_in": "r²SCAN", "starting_structure": "a calculated one from the Materials Project"}, "ground_state": {"method": "r²SCAN", "program": "our DFT code", "energy_above_hull_meV_per_atom": 0, "magnetic_order_without_4f_moments": "none"}, "notes_on_the_results": {"notes": ["The conductivity would be 16% higher without four-phonon scattering, and unchanged in the relaxation-time approximation.", "Our own correction for the longest sound waves, which phono3py's mesh samples poorly, gives 12% of the conductivity.", "The grains' walls are taken to scatter every phonon. The conductivity in grains includes 0.56 W/(m K) of tunnelling, which was calculated again with the walls' scattering added to the modes' widths. The values by axis within one grain include tunnelling.", "Tunnelling isn't calculated again for the mean values without four-phonon scattering and with one isotope of each element, but is held at 0.56 W/(m K).", "By the fitted force constants, the lowest optical mode at Γ is 58 cm⁻¹, moving the atoms mostly along b, with 82% of its kinetic energy on Dy (82% on Dy2) and 11% on Sr; and the lowest mode of the waves that double the cell, at q = (0, 0, 1/2), is 38 cm⁻¹, moving the atoms mostly along a, with 70% of its kinetic energy on Dy (37% on Dy2 and 33% on Dy1), 18% on Sr and 12% on O. Under 40 cm⁻¹ the fit can be off by tens of cm⁻¹, and can hide a weak instability. A mode can be low because its atoms are heavy, so these shares needn't show which atom is held most loosely.", "At 600 K its phonons are strongly damped. Heat then also shifts their frequencies, which is left out, and can change the value by a third or more.", "A separate calculation of its harmonic spectrum, by frozen waves, found no imaginary mode at its own wavevectors."]}, "run_times": {"this_property": ["Drawing of randomly displaced supercells: 1 s on 4 vCPUs (AMD EPYC).", "Our DFT code, r²SCAN single point, 54 runs: from 10 s (84 atoms, 4 k-points) to 30 s (140 atoms, 4 k-points) on 16 vCPUs (AMD EPYC), summing to 14 min.", "Our DFT code, r²SCAN DFPT permittivity and Born charges with their ground state (28 atoms, 24 k-points, 160-point k-mesh for the field's response in a reduced basis): 6.8 min on 16 vCPUs (AMD EPYC).", "phono3py and FourPhonon, phonon Boltzmann transport with three-phonon scattering and randomly sampled four-phonon processes, after a fit of force constants to given forces (28 atoms, 195 three-phonon q-points): 6.8 min on 16 vCPUs (AMD EPYC).", "Together these used 7.3 vCPU-hours."]}}